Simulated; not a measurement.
{"formula": "HfBe13", "space_group": "Fm-3c", "property": "relaxed structure and formation energy", "method": {"name": "r²SCAN", "program": "dft", "known_error": "On alloys and other crystals with few anions or none in our tests, it missed measured formation enthalpies by 0.05 eV per atom and volumes by 1.5% on average. Its competing phases and elements may have used one too. Put on one zero, their energies agreed within 0.13 meV per atom in nine of ten, but about one magnetic run in fifty ended in another state."}, "notes": ["A learned potential took the relaxation's first steps, and DFT finished it. No distortion of lower symmetry was looked for, except any that an order of spins or orbitals brings, so the crystal may be unstable against one.", "The values with spin–orbit coupling rest on a further run, with no atom moved. All the others leave it out.", "The hull is built from a list of measured and predicted phases of these elements, in the same method. Most of those were relaxed by a learned potential and then loosely by DFT, which in a few left the potential's cell as it was.", "In our tests the cohesive energies of 22 transition metals missed by 0.4 eV per atom on average, and a compound carries its elements' errors in proportion.", "The states at the Fermi level are averaged over about 0.1 eV.", "A label such as Be1 counts that element's sites, in the structure's order.", "The formation energy is relative to hcp Hf and hcp Be.", "Our list of phases has no other structure of this formula, so none was compared."], "structure": {"cell": {"a": 9.95}, "sites": [["Hf", "8a", 0.25, 0.25, 0.25], ["Be", "8b", 0, 0, 0], ["Be", "96i", 0, 0.1158, 0.1776]], "relaxed_in": "r²SCAN", "before_relaxation": {"source": "a calculated one from the Materials Project", "space_group": "Fm-3c", "cell": {"a": 9.961}, "sites": [["Hf", "8a", 0.25, 0.25, 0.25], ["Be", "8b", 0, 0, 0], ["Be", "96i", 0, 0.1162, 0.1777]]}}, "values": {"formation_energy_eV_per_atom": -0.187, "energy_above_hull_meV_per_atom": 0, "cohesive_energy_eV_per_atom": 4.17, "band_gap_eV": 0.0, "states_at_fermi_level_per_eV_per_atom": 0.18, "unenhanced_sommerfeld_coefficient_mJ_per_K2_per_mol_of_atoms": 0.43, "density_g_per_cm3": 3.99, "volume_Å3_per_atom": 8.8, "magnetic_order": "none", "formation_energy_with_spin_orbit_eV_per_atom": -0.186, "band_gap_with_spin_orbit_eV": 0.0, "states_at_fermi_level_with_spin_orbit_per_eV_per_atom": 0.18, "dimensions_of_bonding": 3, "is_polar": false, "nearest_neighbours_Å": {"Be–Be": 2.11, "Hf–Be": 2.91}, "neighbours": {"Hf": "24 Be at 2.91 Å", "Be1": "12 Be at 2.11 Å [icosahedron]", "Be2": "10 Be at 2.11 to 2.31 Å and 2 Hf at 2.91 Å"}, "lowest_mixture_of_other_formulas": [{"formula": "HfBe11", "space_group": "I4_1/amd", "share_of_atoms": 0.857, "formation_energy_eV_per_atom": -0.194, "structure_is_from": "Alexandria"}, {"formula": "Be", "share_of_atoms": 0.143}], "energy_above_that_mixture_meV_per_atom": -21}, "measured": ["Measured: density 3.92 g/cm³ (X-ray density).", "Measured: density 3.93 g/cm³ (cubic, theoretical density)."], "notes_on_the_results": {"notes": ["The relaxed crystal is itself among the listed phases, one from the Materials Project, and the Materials Project or the COD lists a sample in its space group.", "No lower state came from starting with parallel or opposed spins."]}, "run_times": {"relaxation_and_ground_state": ["r²SCAN single point, 7 runs (28 atoms): from 7 s (5×5×5 k-mesh, light settings) to 14 s (5×5×5 k-mesh, spin-polarised, light settings) on 4 vCPUs (AMD EPYC), summing to 72 s.", "r²SCAN single point, 2 runs (56 atoms, 64 k-points, spin-polarised, light settings): 10 to 14 s each on 16 vCPUs (AMD EPYC).", "r²SCAN relaxation (28 atoms, 6×6×6 k-mesh, 5 steps): 9 s on 16 vCPUs (AMD EPYC).", "r²SCAN single point with band energies (28 atoms, 6×6×6 k-mesh, bands at 45 k-points): 5 s on 16 vCPUs (AMD EPYC).", "r²SCAN single point with density of states (28 atoms, 4×4×4 k-mesh, 8×8×8 k-mesh for the density of states): 6 s on 16 vCPUs (AMD EPYC).", "r²SCAN+SOC single point with density of states (28 atoms, 4×4×4 k-mesh, 8×8×8 k-mesh for the density of states): 9 s on 16 vCPUs (AMD EPYC).", "Together these used 19 vCPU-minutes."]}}